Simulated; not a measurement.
{"formula": "Ni4Rh4Ga", "space_group": "I4/mmm", "property": "relaxed structure and formation energy", "method": {"name": "r²SCAN", "program": "dft", "known_error": "On magnetic metals in our tests, it missed measured formation enthalpies by 0.08 eV per atom and volumes by 2% on average. Its competing phases and elements may have used any of our builds. Put on one zero, their energies agreed within 0.13 meV per atom in nine of ten, but about one magnetic run in fifty ended in another state."}, "notes": ["A learned potential took the relaxation's first steps, and DFT finished it. No distortion of lower symmetry was looked for, except any that an order of spins or orbitals brings, so the crystal may be unstable against one.", "The hull is built from a list of measured and predicted phases of these elements, in the same method. Most of those were relaxed by a learned potential and then loosely by DFT, which in a few left the potential's cell as it was.", "In our tests the cohesive energies of 22 transition metals missed by 0.4 eV per atom on average, and a compound carries its elements' errors in proportion.", "The states at the Fermi level are averaged over about 0.1 eV.", "The formation energy is relative to ferromagnetic fcc Ni, fcc Rh and α-Ga.", "Our list of phases has no other structure of this formula, so none was compared.", "r²SCAN can give a metal moments that are too large, or that the real one lacks, and can choose the wrong order."], "caution": "Some of these results are doubtful; see the notes after them.", "structure": {"cell": {"a": 7.736, "c": 3.732}, "sites": [["Ni", "8h", 0.332, 0.332, 0], ["Rh", "8i", 0.3271, 0, 0], ["Ga", "2a", 0, 0, 0]], "relaxed_in": "r²SCAN", "before_relaxation": {"source": "a calculated one from the Alexandria database", "space_group": "I4/mmm", "cell": {"a": 7.807, "c": 3.775}, "sites": [["Ni", "8h", 0.3329, 0.3329, 0], ["Rh", "8i", 0.3271, 0, 0], ["Ga", "2a", 0, 0, 0]]}}, "values": {"formation_energy_eV_per_atom": -0.096, "energy_above_hull_meV_per_atom": 87, "cohesive_energy_eV_per_atom": 4.9, "band_gap_eV": 0.0, "states_at_fermi_level_per_eV_per_atom": 1.26, "unenhanced_sommerfeld_coefficient_mJ_per_K2_per_mol_of_atoms": 2.97, "density_g_per_cm3": 10.65, "volume_Å3_per_atom": 12.41, "magnetic_order": "ferromagnetic", "kind_of_order_is_decided_in_this_method": false, "net_moment_μB_per_formula_unit": 4.35, "dimensions_of_bonding": 3, "is_polar": false, "nearest_neighbours_Å": {"Rh–Ga": 2.53, "Ni–Rh": 2.57}, "neighbours": {"Ni": "6 Rh (2 at 2.57 and 4 at 2.59 Å), 4 Ni (2 at 2.59 and 2 at 2.60 Å) and 2 Ga at 2.62 Å [cuboctahedron]", "Rh": "1 Ga at 2.53 Å, 6 Ni (2 at 2.57 and 4 at 2.59 Å) and 5 Rh (4 at 2.66 and 1 at 2.67 Å) [cuboctahedron]", "Ga": "4 Rh at 2.53 Å and 8 Ni at 2.62 Å [cuboctahedron]"}, "shortest_distances_of_other_pairs_Å": {"Ga–Ga": 3.73}, "lowest_mixture_of_other_formulas": [{"formula": "Rh2NiGa", "space_group": "Fm-3m", "share_of_atoms": 0.444, "formation_energy_eV_per_atom": -0.409, "structure_is_from": "the Materials Project"}, {"formula": "Ni4Rh", "space_group": "I4/m", "share_of_atoms": 0.417, "formation_energy_eV_per_atom": -0.002, "structure_is_from": "Alexandria"}, {"formula": "Rh", "share_of_atoms": 0.139}], "energy_above_that_mixture_meV_per_atom": 87}, "notes_on_the_results": {"notes": ["The magnetic order is undecided, since the lowest states are too close to rank with confidence."]}, "run_times": {"relaxation_and_ground_state": ["The learned potential PET-OMat, first guess at the structure, which DFT may not use (9 atoms): 9 s on 4 vCPUs (Intel Xeon).", "r²SCAN single point, 19 runs: from 6 s (9 atoms, 81 k-points, spin-polarised) to 59 s (9 atoms, 320 k-points, spin-polarised, light settings) on 4 vCPUs, summing to 9.2 min.", "r²SCAN single point, 14 runs (spin-polarised): from 9 s (9 atoms, 320 k-points, light settings) to 3.3 min (36 atoms, 96 k-points, light settings) on 16 vCPUs, summing to 7.4 min.", "r²SCAN relaxation, 2 runs (spin-polarised): 9 s (9 atoms, 320 k-points, 4 steps) and 25 s (18 atoms, 180 k-points, 6 steps) on 16 vCPUs (AMD EPYC).", "r²SCAN single point, 3 runs (9 atoms, 320 k-points, spin-polarised, light settings): 38 s to 2.5 min each on 16 vCPUs (AMD EPYC), summing to 4.3 min.", "r²SCAN single point, 2 runs (9 atoms, 320 k-points, spin-polarised, light settings): 7.2 to 11 min each on 4 vCPUs (Intel Xeon).", "r²SCAN single point with band energies (9 atoms, 1,296 k-points, bands at 229 k-points, spin-polarised): 27 s on 16 vCPUs (AMD EPYC).", "Together these used 5.2 vCPU-hours."]}}